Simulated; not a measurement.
{"title": "On amorphous AlOF, one Al atom takes 1 CH₃ in exchange for the surface's halide", "sort": "ligand exchange", "process": "A model of a step in thermal atomic layer etching. Materials and reagents are varied systematically, so this pair needn't be a known or workable etch.", "surface": "amorphous AlOF. The reacting atom is one of the top Al atoms, chosen for its bonds to F. As prepared it has 4 F and 2 O as neighbours, of which 1 F is terminal. But the starting surface here is a rebuilt form that a search found, 0.21 eV below the prepared one in r²SCAN+rVV10, in which the Al atom has 4 F and 2 O as neighbours. An O and an F have also traded sites about 5 Å from that atom, which gives 0.05 eV of that gain.", "notation": "Each energy is that of its equation's right side less the left, so it's negative where energy is released. What isn't in square brackets is a gas.", "series": [{"series": "On fluorides and fluorinated surfaces, a metal atom takes 1 CH₃ in exchange for the surface's halide", "what_changes": "the surface", "here": "amorphous AlOF"}, {"series": "On amorphous AlOF, one Al atom takes 1 of an anionic ligand in exchange for the surface's halide", "what_changes": "the ligand", "here": "CH₃"}, {"series": "On amorphous AlOF, one Al atom takes one CH₃ after another", "what_changes": "their number", "here": 1}], "method": {"slab": "The slab is the lowest of 16 melts that were quenched within about 25 ps by the learned potential PET-MAD with D3(BJ). Both its sides were relaxed in r²SCAN+rVV10 before its lowest atoms were held. For this record DFT relaxed all but the 50 held atoms of the slab's 108 (Al₃₆O₃₆F₃₆), in a periodic cell of 11.80 by 11.80 Å at 90° (1.39 nm²) that is 30 Å high.", "dft": "Plane-wave PAW DFT in our DFT code, with a cutoff of 570 eV (around which the plane waves fade out), the Γ point alone, Gaussian smearing of 0.02 eV and a dipole correction. Each gas is one molecule in a box, at the same cutoff. Structures were converged on r²SCAN+rVV10's own forces, to 0.03 eV/Å unless a doubt says otherwise, by our optimiser, in which a learned potential only chooses the next point. Each energy is then a single point with a search for lower electronic states, magnetic ones included. The values in HSE06-D3(BJ), rev-vdW-DF2, RPBE and ωB97M-V are such single points on r²SCAN+rVV10's structures, and not those methods' own minima or saddles. RPBE has no dispersion term, so can put a state that dispersion binds, as it does a large adsorbed molecule, far too high.", "search": "Each changed surface was searched with the potential PET-MAD-S 1.6, learned from r²SCAN without spin, with D3(BJ) added, in 432 to 672 relaxations from random starts, short hot dynamics, ligands placed anew and hops of anions. Only forms in which every ligand is whole and bonded to the reacting atom, and no other metal atom has moved by over 1.6 Å, were counted. Those counts include a deeper search, from new starts and with more moves of anions, for the starting surface, the surface with 1 CH₃ on its Al atom and 1 F fewer and the surface without its Al atom and 3 F. The prepared surface stays the start unless DFT puts another form over 0.1 eV lower. A further search began from a form of the state before that DFT had relaxed. The vacancy was also searched without the limit on moves. More starts were then made from these states' forms and their relatives' (with other ligands, or more or fewer, on this slab or a like one), and most were first relaxed and ranked with a second learned potential. Such a start led DFT to the given form of [the starting surface], [the surface with 1 CH₃ on its Al atom and 1 F fewer], [the surface without its Al atom and 3 F] and [the surface without its Al atom and 3 F, with its other metal atoms free to change sites]. This record's counts and times leave out that ranking, and the starts that weren't kept. Molecules' shapes and spins were searched with the learned potential OrbMol-v2. DFT relaxed the lowest one or few of each, and its own lowest is given. A lower form may exist."}, "known_errors": ["This sort missed our check against the temperatures at which chlorosilanes and TiCl₄ begin to etch fluoride powders, which tests only an order. Over 17 cases, the energy of an atom's whole removal from one flat face in r²SCAN+rVV10 put 28 of 38 like pairs (74%) in the measured order, where the mark was 75% and chance gives 50%. Those cases rest on seven slabs, and no other ligand or sort of surface was tested.", "A search with twice the effort and another seed led DFT to a form of one of the changed surfaces over 0.1 eV lower in 11 of 46 repeated cases (by up to 1.33 eV). Those repeats were made without any deeper search. On halides, slabs with 1.5 to 2.1 times the atoms changed 12 cases' energies by 0.076 eV on average (2.1% of their mean size), and by at most 0.22. VASP, on the same structures and where it found the same total moments, changed 26 cases' energies by 0.035 eV on average (1.3% of their mean size), and by at most 0.18. A finer k-mesh changed 24 cases' energies by 0.007 eV on average (0.2% of their mean size), and by at most 0.08.", "With two or more ligands on the atom, one search alone can miss a far lower form. ", "Molecules and crystals passed our check of the changes between like cases, against measured or tabulated enthalpies, which include the vibrations that these energies lack. r²SCAN+rVV10's mean errors, with their shares of the enthalpies' mean size, were 0.17 eV (5%) for 19 sublimations of halides, 0.10 eV (9%) for 13 gaseous dimers and adducts, 0.31 eV (33%) for 9 gas reactions that each exchange two to four F for Cl (half of it from InF₃ alone) and 0.33 eV (35%) for 4 reactions that form gaseous acetylacetonates. In the first two groups its values mostly lie above the enthalpies. On r²SCAN+rVV10's structures the four shares were 4, 8, 50 and 52% in HSE06-D3(BJ); 11, 10, 39 and 46% in rev-vdW-DF2; 43, 42, 41 and 53% in RPBE; 4, 5, 35 and 24% in ωB97M-V.", "Energies are electronic ones, extrapolated to no smearing, with no zero-point, thermal or entropy terms and no spin–orbit coupling. They hold for this slab and coverage, and the slab's size wasn't varied for this case.", "These are differences between minima. No barrier was calculated, nor any decomposition of the ligands, and each gas is the one written molecule, though some would condense or form larger ones."], "doubts": ["An amorphous surface has many unlike sites, and this is one site of one small model."], "values": [{"quantity": "energy to take up the last ligand from its acid", "definition": "[the starting surface] + CH₄ → [the surface with 1 CH₃ on its Al atom and 1 F fewer] + HF", "eV": {"r²SCAN+rVV10": 2.14, "HSE06-D3(BJ)": 1.95, "rev-vdW-DF2": 2.01, "RPBE": 2.14, "ωB97M-V": 2.02}, "agreement": "The 4 methods with dispersion agree on the sign, and span 0.19 eV, or 9% of r²SCAN+rVV10's value. RPBE, without dispersion, has the same sign as r²SCAN+rVV10."}, {"quantity": "energy for the atom to leave with its ligands", "definition": "[the surface with 1 CH₃ on its Al atom and 1 F fewer] → [the surface without its Al atom and 3 F] + AlF₂(CH₃)", "eV": {"r²SCAN+rVV10": 5.19, "HSE06-D3(BJ)": 4.92, "rev-vdW-DF2": 4.25, "RPBE": 2.29, "ωB97M-V": 5.08}, "agreement": "The 4 methods with dispersion agree on the sign, and span 0.94 eV, or 18% of r²SCAN+rVV10's value. RPBE, without dispersion, has the same sign as r²SCAN+rVV10."}, {"quantity": "energy for the atom to leave as its plain halide", "definition": "[the starting surface] → [the surface without its Al atom and 3 F] + AlF₃", "eV": {"r²SCAN+rVV10": 5.57, "HSE06-D3(BJ)": 5.24, "rev-vdW-DF2": 4.59, "RPBE": 2.79, "ωB97M-V": 5.41}, "agreement": "The 4 methods with dispersion agree on the sign, and span 0.98 eV, or 18% of r²SCAN+rVV10's value. RPBE, without dispersion, has the same sign as r²SCAN+rVV10."}, {"quantity": "energy of the whole removal from this site", "definition": "[the starting surface] + CH₄ → [the surface without its Al atom and 3 F] + AlF₂(CH₃) + HF", "eV": {"r²SCAN+rVV10": 7.33, "HSE06-D3(BJ)": 6.87, "rev-vdW-DF2": 6.26, "RPBE": 4.42, "ωB97M-V": 7.1}, "agreement": "The 4 methods with dispersion agree on the sign, and span 1.07 eV, or 15% of r²SCAN+rVV10's value. RPBE, without dispersion, has the same sign as r²SCAN+rVV10."}, {"quantity": "energy of the vacancy's healing", "definition": "[the surface without its Al atom and 3 F] → [the surface without its Al atom and 3 F, with its other metal atoms free to change sites]", "eV": {"HSE06-D3(BJ)": -0.72, "rev-vdW-DF2": -0.57, "RPBE": -0.14, "ωB97M-V": -0.73}}, {"quantity": "dimerisation energy of the product", "definition": "2 AlF₂(CH₃) → (AlF₂(CH₃))₂", "eV": {"r²SCAN+rVV10": -2.16, "HSE06-D3(BJ)": -1.99, "rev-vdW-DF2": -1.83, "RPBE": -1.5, "ωB97M-V": -2.03}, "agreement": "The 4 methods with dispersion agree on the sign, and span 0.33 eV, or 15% of r²SCAN+rVV10's value. RPBE, without dispersion, has the same sign as r²SCAN+rVV10."}, {"quantity": "energy to take up the last ligand from another reagent", "definition": "[the starting surface] + Al(CH₃)₃ → [the surface with 1 CH₃ on its Al atom and 1 F fewer] + AlF(CH₃)₂", "eV": {"r²SCAN+rVV10": -0.03, "HSE06-D3(BJ)": -0.09, "rev-vdW-DF2": -0.1, "RPBE": 0.08, "ωB97M-V": -0.09}, "agreement": "The 4 methods with dispersion agree on the sign, and span 0.07 eV."}, {"quantity": "energy of the whole removal from this site by that reagent", "definition": "[the starting surface] + Al(CH₃)₃ → [the surface without its Al atom and 3 F] + AlF₂(CH₃) + AlF(CH₃)₂", "eV": {"r²SCAN+rVV10": 5.16, "HSE06-D3(BJ)": 4.83, "rev-vdW-DF2": 4.16, "RPBE": 2.36, "ωB97M-V": 4.99}, "agreement": "The 4 methods with dispersion agree on the sign, and span 1.00 eV, or 19% of r²SCAN+rVV10's value. RPBE, without dispersion, has the same sign as r²SCAN+rVV10."}], "notes": ["Around the vacancy, 1 of the surface's own O has changed site. That state's energy includes this, on which the methods can differ much.", "The energies of leaving and removal are to the vacancy at the atom's own site. Adding the energy of healing gives them once its neighbours have moved."], "states": {"about": "All of these are r²SCAN+rVV10's, unless a key names another method. An atom's number is its place in the cell, and a bonded neighbour is any atom within about 1.3 times the sum of the covalent radii. A slab's gap and edges are those of the whole thin slab at its k-points, surface states and underside included, so they aren't the material's own. Where a molecule has no bound empty level, its LUMO is a state of its box. The dipole is the whole cell's, and is positive where its positive end is on top. Numbers differ from state to state. Positions are those of the reacting atom, its ligands and their bonded neighbours, or of the atoms around a vacancy, with the vacuum along +z.", "each": [{"state": "the starting surface", "formula": "Al₃₆O₃₆F₃₆", "other_starts_relaxed_by_dft_lie_higher_by_eV": [0.05, 0.17, 0.21], "bonded_neighbours_Å": {"Al1": "F51 1.67, F59 1.93, F38 1.97, F57 2.10, O92 1.83, O83 1.92"}, "bonds_that_tie_it_to_the_surface_Å": {"Al1": [1.83, 1.92, 1.93, 1.97, 2.1]}, "bader_charges_e": {"Al1": 2.63}, "gap_eV": {"r²SCAN+rVV10": 4.72, "HSE06-D3(BJ)": 5.81}, "band_edges_from_the_vacuum_eV": {"r²SCAN+rVV10": {"highest_filled": -8.17, "lowest_empty": -3.46}, "HSE06-D3(BJ)": {"highest_filled": -9.03, "lowest_empty": -3.23}}, "dipole_e_Å": -0.18, "positions_Å": "Al1 8.30 4.44 13.32; F38 10.25 4.76 13.24; F51 8.59 3.05 14.20; F57 8.59 6.01 14.68; F59 6.50 4.71 13.95; O83 7.48 3.70 11.75; O92 8.21 5.95 12.31"}, {"state": "the surface with 1 CH₃ on its Al atom and 1 F fewer", "formula": "Al₃₆CH₃O₃₆F₃₅", "other_starts_relaxed_by_dft_lie_higher_by_eV": [0.11, 0.11, 0.11, 0.43, 0.85, 0.88, 0.88], "bonded_neighbours_Å": {"Al1": "O91 1.83, O82 1.87, C108 1.94, F58 1.96, F38 2.07"}, "bonds_that_tie_it_to_the_surface_Å": {"Al1": [1.83, 1.87, 1.96, 2.07]}, "ligands'_bonds_to_metal_atoms_Å": ["CH₃: C108–Al1 1.94"], "rise_from_its_starting_place_Å": -0.04, "bader_charges_e": {"Al1": 2.54, "C108": -0.7, "sum over the ligands": -0.73}, "gap_eV": {"r²SCAN+rVV10": 4.74, "HSE06-D3(BJ)": 5.83}, "band_edges_from_the_vacuum_eV": {"r²SCAN+rVV10": {"highest_filled": -8.1, "lowest_empty": -3.36}, "HSE06-D3(BJ)": {"highest_filled": -8.96, "lowest_empty": -3.13}}, "dipole_e_Å": -0.12, "positions_Å": "Al1 8.29 4.34 13.28; F38 10.30 4.82 13.29; F58 6.52 4.78 13.98; O82 7.46 3.68 11.73; O91 8.22 5.91 12.34; C108 8.71 3.03 14.65; H109 9.00 3.58 15.55; H110 7.86 2.40 14.93; H111 9.55 2.39 14.39"}, {"state": "CH₄", "formula": "CH₄", "bonded_neighbours_Å": {"H1": "C2 1.09"}, "bader_charges_e": {"H1": -0.01, "C2": 0.02}}, {"state": "HF", "formula": "HF", "bonded_neighbours_Å": {"H1": "F2 0.92"}, "bader_charges_e": {"H1": 0.72, "F2": -0.72}}, {"state": "the surface without its Al atom and 3 F", "formula": "Al₃₅O₃₆F₃₃", "other_starts_relaxed_by_dft_lie_higher_by_eV": [0.07, 0.2, 0.29, 0.48], "bonded_neighbours_Å": {"F53": "Al2 1.87, Al7 2.02, Al22 2.11", "F55": "Al20 1.65", "O79": "Al6 1.68, Al22 1.73", "F37": "Al30 1.81, Al2 2.04", "Al22": "O79 1.73, O78 1.76, O81 1.82, O70 1.88, F53 2.11", "Al2": "O77 1.79, O100 1.83, O98 1.85, F53 1.87, F37 2.04", "Al30": "O94 1.76, O83 1.76, F37 1.81, F41 1.97, F54 2.11", "Al7": "O77 1.74, O97 1.76, O70 1.77, O83 1.82, F53 2.02"}, "gap_eV": {"r²SCAN+rVV10": 4.29, "HSE06-D3(BJ)": 5.41}, "dipole_e_Å": -0.19, "positions_Å": "Al2 20.20 7.27 13.61; Al7 21.09 7.03 10.95; Al22 18.78 5.18 10.91; Al30 23.31 5.81 12.74; F37 21.96 6.26 13.87; F53 20.14 5.91 12.34; F55 18.23 4.63 14.16; O79 19.24 3.65 11.57"}, {"state": "AlF₂(CH₃)", "formula": "AlCH₃F₂", "bonded_neighbours_Å": {"Al1": "F2 1.64, F3 1.64, C4 1.92"}, "bader_charges_e": {"Al1": 2.49, "F2": -0.88, "F3": -0.88, "C4": -0.78}, "homo_lumo_gap_eV": {"r²SCAN+rVV10": 7.12, "HSE06-D3(BJ)": 7.71}, "positions_Å": "Al1 8.09 7.55 8.19; F2 7.89 6.11 7.43; F3 8.32 7.49 9.82; C4 8.06 9.23 7.25; H5 8.87 9.88 7.58; H6 8.14 9.09 6.17; H7 7.12 9.76 7.45"}, {"state": "AlF₃", "formula": "AlF₃", "bonded_neighbours_Å": {"Al1": "F4 1.63, F3 1.63, F2 1.63"}, "bader_charges_e": {"Al1": 2.6, "F4": -0.87}}, {"state": "the surface without its Al atom and 3 F, with its other metal atoms free to change sites", "formula": "Al₃₅O₃₆F₃₃", "other_starts_relaxed_by_dft_lie_higher_by_eV": [0.17, 0.2, 0.35, 0.63, 0.95, 1.04], "bonded_neighbours_Å": {"Al34": "F50 1.65, O79 1.75, O88 1.78, O98 1.83", "F50": "Al34 1.65", "O88": "Al34 1.78, Al7 1.92, Al2 2.00, Al22 2.03", "O79": "Al34 1.75, Al6 1.76, Al22 1.91", "Al2": "O77 1.76, O98 1.86, O88 2.00, F54 1.80, F37 1.88", "F37": "Al30 1.85, Al2 1.88", "Al20": "F40 1.66, O81 1.78, O86 1.79, O98 1.84", "Al30": "O83 1.74, O94 1.74, F37 1.85, F41 1.93, F55 2.10"}, "gap_eV": {"r²SCAN+rVV10": 4.68, "HSE06-D3(BJ)": 5.76}, "dipole_e_Å": -0.18}, {"state": "(AlF₂(CH₃))₂", "formula": "Al₂C₂H₆F₄", "bonded_neighbours_Å": {"Al1": "F2 1.64, F10 1.81, F3 1.81, C4 1.92", "Al8": "F9 1.64, F3 1.81, F10 1.81, C11 1.92"}, "bader_charges_e": {"Al1": 2.53, "Al8": 2.53, "F10": -0.91, "C11": -0.78}}, {"state": "Al(CH₃)₃", "formula": "AlC₃H₉", "bonded_neighbours_Å": {"Al1": "C2 1.95, C10 1.95, C6 1.95"}, "bader_charges_e": {"Al1": 2.35, "C10": -0.75}}, {"state": "AlF(CH₃)₂", "formula": "AlC₂H₆F", "bonded_neighbours_Å": {"Al1": "F2 1.66, C3 1.94, C7 1.94"}, "bader_charges_e": {"Al1": 2.41, "F2": -0.89, "C7": -0.77}}]}, "run_times": ["r²SCAN+rVV10 relaxation in our DFT code, with the learned potential PET-MAD choosing the steps, 24 runs (104 to 111 atoms): 40 to 246 s each on 16 vCPUs (AMD EPYC, AMD EPYC 9755, Intel Xeon, Intel Xeon 6975P-C).", "r²SCAN+rVV10 single point in our DFT code, with a search for lower electronic states, 24 runs (104 to 111 atoms): 45 to 314 s each on 16 vCPUs (AMD EPYC, AMD EPYC 9755, Intel Xeon).", "search for low forms with the learned potential PET-MAD and D3(BJ), 9 runs (104 to 111 atoms): 757 to 4,035 s each on 16 vCPUs (AMD EPYC, Intel Xeon).", "search for low forms with the learned potential PET-MAD and D3(BJ) (108 atoms): 3,454 s on 32 vCPUs (AMD EPYC).", "rev-vdW-DF2 single point in our DFT code, with a search for lower electronic states, 4 runs (104 to 111 atoms): 66 to 76 s each on 16 vCPUs (AMD EPYC 9755).", "RPBE single point in our DFT code, with a search for lower electronic states, 4 runs (104 to 111 atoms): 40 to 54 s each on 16 vCPUs (AMD EPYC 9755).", "HSE06-D3(BJ) single point in our DFT code, with a search for lower electronic states, 4 runs (104 to 111 atoms): 12 to 19 s each on one H100.", "ωB97M-V single point in our DFT code, with a search for lower electronic states, 4 runs (104 to 111 atoms): 28 to 35 s each on one H100.", "search for a molecule's low forms with the learned potential OrbMol-v2, 7 runs (2 to 13 atoms): 12 to 77 s each on 8 vCPUs (AMD EPYC).", "r²SCAN+rVV10 relaxation of a molecule in our DFT code, with the learned potential OrbMol-v2 choosing the steps, 7 runs (2 to 14 atoms): 12 to 34 s each on 16 vCPUs (AMD EPYC).", "r²SCAN+rVV10 single point of a molecule in our DFT code, with a search for lower electronic states, 7 runs (2 to 14 atoms): 29 to 50 s each on 8 vCPUs (AMD EPYC).", "rev-vdW-DF2 single point of a molecule in our DFT code, with a search for lower electronic states, 7 runs (2 to 14 atoms): 18 to 37 s each on 8 vCPUs (AMD EPYC).", "RPBE single point of a molecule in our DFT code, with a search for lower electronic states, 7 runs (2 to 14 atoms): 9 to 19 s each on 8 vCPUs (AMD EPYC).", "HSE06-D3(BJ) single point of a molecule in our DFT code, with a search for lower electronic states, 6 runs (2 to 13 atoms): 19 to 41 s each on 8 vCPUs (AMD EPYC).", "ωB97M-V single point of a molecule in our DFT code, with a search for lower electronic states, 4 runs (2 to 7 atoms): 63 to 83 s each on 8 vCPUs (AMD EPYC).", "HSE06-D3(BJ) single point of a molecule in our DFT code, with a search for lower electronic states (14 atoms): 14 s on one H200.", "ωB97M-V single point of a molecule in our DFT code, with a search for lower electronic states, 3 runs (10 to 14 atoms): 19 s each on one H200.", "a run of our DFT code that needed more memory, 2 runs (10 to 13 atoms): 31 to 49 s each on 8 vCPUs (AMD EPYC)."]}